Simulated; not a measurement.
{"material": "amorphous SiO₂/largely crystalline HfO₂ with an oxide layer of 50% Ba and 50% La, at 3.6×10¹⁴ cations/cm²", "family": "thinner and thicker dipole layers between amorphous silica and largely crystalline hafnia", "design": {"dopant": "La", "codopant": "Ba", "share": 50, "cations": 4}, "added_cations_1e14_per_cm2": {"Ba": 1.81, "La": 1.81}, "method": "Learned potentials made this structure. NEP89 quenched the two films, and PET-MAD relaxed them, and then, with every mass set to 25 u, melted the middle of the stack at 5000 K, held it at 3200 K for 4.5 ps, cooled it to 1400 K in 9 ps and then to 100 K, and relaxed it. r²SCAN at 500 eV (PAW, Γ point, dipole correction) then relaxed it for up to 12 steps, towards 0.12 eV/Å. Atoms tagged 0 stayed where the potentials put them, and those tagged 2 moved as one body. The undoped stacks' and crystalline oxides' values were calculated beforehand in the DFT code, with the same PAW files. A threshold shift is the vacuum step of a blank, which is the same stack with a layer of HfO₂, less this stack's. The blank's layer has as many cations as this one. What HSE06 adds to the blank is taken from a blank with eight. No cell was tested for whether bonds still join the silica to the hafnia.", "check_against_measurements": "At this dose the method failed its check. With La, Al and Y, mean shifts from the blank were 0.165 V off, where predicting no shift gives 0.166, though the three came out in the measured order. From the stack with no layer, which wasn't the check's zero, they were 0.05 V off. The measured values were interpolated or scaled from other doses, and the other elements and quantities are unchecked at this one. No measured shift was compared for Ba. Measured with La alone, in other stacks: −55 mV for each 10¹⁴/cm² (Suarez-Segovia et al., IEEE Electron Device Letters), and −0.35 V from a cap of unknown dose (Sato et al., VLSI Symposium 2008).", "limits": "There is no silicon channel, gate metal or fixed charge, and the layer was put at the interface by hand. The potentials have no explicit long-range electrostatics. PET-MAD's energies favour large dipoles more than r²SCAN's do, so it probably exaggerates differences between layers. The slab's free faces can set its gap. The melt's height is fixed by an assumed volume for each oxide, which the added thickness mostly repeats.", "note": "This is one small glass. Its step scatters from glass to glass by 0.6 to 1.2 V, depending on the layer, so only the mean of many is a prediction. A state's shares are as the DFT code divides it among the atoms, and another division would give other shares.", "zero_of_the_shifts": "The blank only adds HfO₂ to HfO₂, which should shift nothing, yet its vacuum step lies 0.21 ± 0.05 V from that of the stack with no layer, for an unknown cause. So the zero of these shifts is unsure by about that much, and those from the blank were mostly more negative than the measured ones.", "threshold_shift_of_all_cells_V": {"mean": -0.642, "standard_error": 0.069, "cells": 128, "mean_from_the_stack_with_no_layer": -0.429}, "r2SCAN": {"vacuum_step_hafnia_less_silica_eV": -0.398, "slab_gap_eV": 4.138, "highest_filled_state_shares": {"O": 0.91, "Si": 0.0, "Hf": 0.03, "La": 0.0, "Ba": 0.05}, "lowest_empty_state_shares": {"O": 0.67, "Si": 0.09, "Hf": 0.08, "La": 0.08, "Ba": 0.08}, "threshold_shift_V": -0.722, "largest_force_left_eV_per_angstrom": 0.137, "dopants": {"Ba": {"effective_coordination_number": 4.52, "oxygen_bond_angstrom": 2.626, "share_of_its_oxygens_on_Si": 0.33, "share_of_its_oxygens_on_Hf": 0.67}, "La": {"effective_coordination_number": 3.98, "oxygen_bond_angstrom": 2.325, "share_of_its_oxygens_on_Si": 0.25, "share_of_its_oxygens_on_Hf": 0.75}}, "Si_O_Si_bridges": 46, "oxygens_on_one_Si": 4, "O_O_bonds": 0}, "HSE06_on_that_structure": {"vacuum_step_hafnia_less_silica_eV": -0.452, "slab_gap_eV": 5.013}, "structure_from_the_learned_potentials": {"cell_angstrom": [10.5, 10.5, 28.0], "elements": "O O O O Si O O Si O O O Si O O Si O O Si O O O O O O O O O O Si O Si O Si O O Si O Si O O O O Si O Si O O Si O O Si Si Si O O Si O O O O O Si Si O Si Si O Si Si Si O O O O O O O O O O O Hf Hf O Hf Hf O O O O O O O O O O O O O Hf O Hf O Hf O O O Hf O O O O Hf O O O O O Hf O Hf O Hf Hf Hf Hf Hf Hf Hf Hf O O O Hf Hf O O Hf O O O Hf O Hf La O Ba O Ba O O La O", "tags": "101111010100111100110011010010011000100010010101010101110000000101001001112111112221212111222121222222121211122211112212112111112122122222221112111111111", "positions_angstrom": [[1.232, 1.842, 9.915], [8.316, 8.392, 5.385], [5.166, 3.883, 11.592], [1.698, 0.363, 12.105], [1.453, 1.86, 11.529], [8.209, 7.579, 12.234], [6.318, 6.711, 5.207], [4.323, 2.487, 11.505], [1.421, 1.264, 5.46], [6.43, 0.446, 10.174], [6.534, 1.057, 5.886], [5.37, 5.598, 5.898], [4.054, 9.689, 10.136], [4.286, 5.352, 9.686], [7.915, 7.1, 10.695], [0.042, 2.55, 12.0], [9.181, 1.003, 5.527], [1.27, 0.757, 8.758], [7.644, 10.15, 12.313], [9.086, 0.957, 10.318], [0.269, 9.429, 5.661], [5.67, 9.144, 5.693], [7.227, 6.956, 18.951], [3.145, 7.541, 8.845], [2.613, 5.385, 7.502], [6.547, 6.207, 10.73], [7.86, 4.992, 8.063], [8.038, 2.604, 7.243], [5.086, 5.507, 11.131], [3.978, 0.631, 5.661], [2.709, 4.539, 6.117], [9.091, 6.174, 10.024], [2.728, 8.777, 9.793], [3.137, 3.019, 6.414], [5.168, 0.045, 7.959], [8.206, 8.943, 8.286], [1.489, 9.732, 9.299], [0.126, 0.5, 6.044], [1.202, 4.577, 5.525], [2.591, 0.856, 7.831], [2.715, 2.821, 11.865], [9.595, 8.329, 7.707], [6.825, 8.054, 5.968], [4.359, 6.257, 12.318], [2.78, 1.459, 6.33], [4.312, 1.821, 9.997], [8.992, 4.563, 5.723], [8.793, 9.031, 12.774], [10.44, 6.802, 5.733], [4.837, 1.43, 12.611], [10.389, 5.257, 6.206], [1.169, 9.291, 12.157], [3.793, 6.082, 8.342], [10.102, 9.276, 11.822], [9.4, 3.631, 9.839], [7.658, 0.754, 11.14], [3.939, 5.173, 5.23], [8.042, 10.459, 7.72], [7.034, 8.044, 7.597], [0.086, 0.824, 7.656], [4.993, 6.322, 7.299], [9.786, 8.22, 6.092], [7.77, 4.099, 6.713], [7.979, 8.538, 9.851], [9.235, 4.966, 8.932], [4.955, 0.398, 9.514], [6.305, 4.276, 6.055], [5.329, 0.082, 6.336], [9.281, 2.481, 10.943], [7.97, 1.132, 6.608], [10.423, 5.112, 7.84], [2.125, 8.334, 11.24], [1.867, 3.524, 18.86], [9.893, 3.522, 19.155], [5.796, 7.009, 22.739], [9.864, 7.017, 19.102], [4.678, 3.511, 19.084], [9.921, 1.988, 17.037], [4.625, 0.032, 19.086], [7.435, 5.24, 17.03], [8.558, 1.758, 20.977], [1.838, 8.755, 22.365], [4.424, 0.006, 21.266], [1.378, 8.68, 13.614], [9.672, 3.508, 21.266], [6.054, 5.235, 18.677], [5.836, 5.252, 20.783], [7.241, 3.516, 18.989], [7.117, 0.042, 18.457], [7.455, 8.43, 16.939], [8.237, 7.004, 22.792], [2.986, 0.006, 22.79], [3.309, 5.256, 20.978], [6.094, 0.155, 15.011], [0.545, 7.008, 22.737], [4.792, 1.842, 17.072], [5.796, 3.505, 22.741], [0.588, 8.754, 20.78], [2.986, 3.505, 22.793], [1.837, 5.255, 22.365], [8.237, 0.005, 22.79], [7.09, 8.754, 22.367], [1.932, 7.03, 18.842], [1.838, 1.753, 22.366], [3.48, 3.519, 15.35], [0.586, 5.256, 20.779], [10.282, 10.483, 19.076], [0.623, 8.658, 18.693], [4.711, 6.988, 19.155], [3.309, 1.757, 20.977], [8.56, 8.755, 20.976], [8.557, 5.257, 20.975], [8.607, 6.883, 17.453], [2.298, 1.52, 17.5], [2.205, 5.239, 17.098], [10.315, 8.327, 16.804], [8.237, 3.507, 22.793], [5.836, 1.748, 20.784], [3.461, 6.893, 17.492], [0.586, 1.747, 20.781], [3.352, 3.492, 17.341], [9.939, 5.223, 17.13], [7.089, 1.754, 22.368], [6.124, 8.737, 18.593], [3.728, 0.097, 17.181], [0.839, 5.243, 18.614], [0.644, 1.842, 18.601], [8.652, 3.563, 17.511], [4.423, 3.507, 21.27], [6.115, 1.808, 18.614], [2.986, 7.005, 22.791], [5.837, 8.753, 20.783], [3.05, 10.213, 15.248], [9.674, 0.006, 21.264], [7.089, 5.255, 22.368], [3.309, 8.756, 20.976], [0.546, 3.508, 22.735], [4.424, 7.008, 21.267], [5.796, 0.007, 22.739], [0.545, 0.006, 22.737], [2.099, 9.362, 17.559], [1.509, 8.875, 15.567], [7.32, 2.219, 16.781], [9.674, 7.006, 21.264], [8.198, 0.003, 16.226], [4.7, 5.294, 17.178], [2.592, 5.336, 13.94], [7.824, 2.323, 11.743], [5.794, 2.842, 14.732], [9.062, 9.251, 14.318], [4.683, 8.674, 17.161], [4.77, 9.833, 13.68], [2.693, 7.384, 15.623]]}, "structure_after_r2SCAN": {"cell_angstrom": [10.5, 10.5, 28.0], "elements": "O O O O Si O O Si O O O Si O O Si O O Si O O O O O O O O O O Si O Si O Si O O Si O Si O O O O Si O Si O O Si O O Si Si Si O O Si O O O O O Si Si O Si Si O Si Si Si O O O O O O O O O O O Hf Hf O Hf Hf O O O O O O O O O O O O O Hf O Hf O Hf O O O Hf O O O O Hf O O O O O Hf O Hf O Hf Hf Hf Hf Hf Hf Hf Hf O O O Hf Hf O O Hf O O O Hf O Hf La O Ba O Ba O O La O", "tags": "101111010100111100110011010010011000100010010101010101110000000101001001112111112221212111222121222222121211122211112212112111112122122222221112111111111", "positions_angstrom": [[1.286, 1.872, 9.892], [8.316, 8.392, 5.385], [5.275, 3.879, 11.519], [1.74, 0.367, 12.046], [1.559, 1.87, 11.505], [8.223, 7.565, 12.189], [6.318, 6.711, 5.207], [4.462, 2.462, 11.491], [1.421, 1.264, 5.46], [6.504, 0.461, 10.102], [6.534, 1.057, 5.886], [5.37, 5.598, 5.898], [4.101, 9.691, 10.125], [4.291, 5.328, 9.661], [7.934, 7.092, 10.65], [0.14, 2.557, 11.985], [9.181, 1.003, 5.527], [1.27, 0.757, 8.758], [7.728, 10.142, 12.208], [9.158, 0.976, 10.271], [0.269, 9.429, 5.661], [5.67, 9.144, 5.693], [8.081, 7.137, 18.731], [3.17, 7.55, 8.834], [2.613, 5.385, 7.502], [6.589, 6.187, 10.639], [7.86, 4.992, 8.063], [8.038, 2.604, 7.243], [5.136, 5.492, 11.075], [3.978, 0.631, 5.661], [2.709, 4.539, 6.117], [9.13, 6.188, 10.001], [2.767, 8.784, 9.798], [3.137, 3.019, 6.414], [5.168, 0.045, 7.959], [8.206, 8.943, 8.286], [1.518, 9.739, 9.307], [0.126, 0.5, 6.044], [1.202, 4.577, 5.525], [2.591, 0.856, 7.831], [2.856, 2.762, 11.881], [9.595, 8.329, 7.707], [6.825, 8.054, 5.968], [4.463, 6.28, 12.256], [2.78, 1.459, 6.33], [4.369, 1.831, 9.964], [8.992, 4.563, 5.723], [8.875, 9.002, 12.678], [10.44, 6.802, 5.733], [5.154, 1.408, 12.486], [10.389, 5.257, 6.206], [1.258, 9.296, 12.162], [3.793, 6.082, 8.342], [10.198, 9.213, 11.757], [9.442, 3.641, 9.836], [7.717, 0.786, 11.072], [3.939, 5.173, 5.23], [8.042, 10.459, 7.72], [7.034, 8.044, 7.597], [0.086, 0.824, 7.656], [4.993, 6.322, 7.299], [9.786, 8.22, 6.092], [7.77, 4.099, 6.713], [7.984, 8.542, 9.84], [9.235, 4.966, 8.932], [4.994, 0.402, 9.512], [6.305, 4.276, 6.055], [5.329, 0.082, 6.336], [9.385, 2.481, 10.929], [7.97, 1.132, 6.608], [10.423, 5.112, 7.84], [2.195, 8.328, 11.246], [2.716, 3.731, 18.598], [10.747, 3.729, 18.865], [6.673, 7.21, 22.472], [10.736, 7.208, 18.837], [5.543, 3.733, 18.859], [10.806, 2.203, 16.748], [5.504, 0.21, 18.762], [8.275, 5.449, 16.784], [9.435, 1.959, 20.71], [2.715, 8.956, 22.099], [5.302, 0.207, 20.999], [1.454, 8.798, 13.654], [10.549, 3.709, 20.999], [6.901, 5.425, 18.412], [6.714, 5.453, 20.516], [8.11, 3.706, 18.709], [7.986, 0.26, 18.237], [8.276, 8.651, 16.783], [9.115, 7.205, 22.525], [3.863, 0.206, 22.523], [4.186, 5.457, 20.711], [6.38, 0.293, 15.21], [1.422, 7.208, 22.471], [5.638, 2.138, 16.876], [6.673, 3.706, 22.474], [1.465, 8.955, 20.514], [3.863, 3.706, 22.527], [2.715, 5.456, 22.099], [9.114, 0.206, 22.523], [7.967, 8.955, 22.1], [2.789, 7.205, 18.564], [2.716, 1.954, 22.099], [4.185, 3.609, 15.135], [1.464, 5.457, 20.512], [11.141, 10.686, 18.797], [1.509, 8.86, 18.451], [5.563, 7.182, 18.877], [4.186, 1.958, 20.71], [9.437, 8.956, 20.71], [9.435, 5.457, 20.709], [9.43, 7.093, 17.228], [3.185, 1.671, 17.274], [3.02, 5.437, 16.799], [11.098, 8.592, 16.594], [9.114, 3.708, 22.526], [6.713, 1.948, 20.517], [4.312, 7.085, 17.211], [1.463, 1.948, 20.515], [4.186, 3.666, 17.132], [10.785, 5.435, 16.824], [7.966, 1.955, 22.101], [6.936, 8.927, 18.346], [4.686, 0.304, 16.796], [1.673, 5.444, 18.34], [1.52, 2.031, 18.324], [9.501, 3.761, 17.222], [5.3, 3.708, 21.003], [6.969, 2.018, 18.372], [3.863, 7.206, 22.524], [6.714, 8.954, 20.516], [3.672, 10.407, 14.952], [10.552, 0.207, 20.998], [7.966, 5.456, 22.101], [4.186, 8.956, 20.709], [1.423, 3.708, 22.468], [5.301, 7.208, 21.0], [6.673, 0.208, 22.472], [1.422, 0.207, 22.471], [3.012, 9.517, 17.326], [2.308, 9.027, 15.408], [8.175, 2.404, 16.471], [10.552, 7.207, 20.997], [9.058, 0.203, 16.123], [5.532, 5.469, 16.914], [2.874, 5.348, 14.06], [7.932, 2.321, 11.741], [6.447, 2.952, 14.451], [9.049, 9.248, 14.209], [5.515, 8.811, 16.876], [5.439, 9.778, 13.64], [3.56, 7.584, 15.289]]}, "run_times": ["melt and quench of 2 cells with the learned potential PET-MAD, 64 runs (153 atoms): 1,863 to 4,908 s each on 4 vCPUs (AMD EPYC, Intel Xeon).", "r²SCAN relaxation, 128 runs (153 atoms): 119 to 816 s each on 16 vCPUs (AMD EPYC, Intel Xeon).", "HSE06 single point, 4 runs (153 atoms): 329 to 444 s each on 16 vCPUs (AMD EPYC)."]}